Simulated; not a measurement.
{"formula": "Pr2Ni7P4", "space_group": "Pmn2_1", "property": "electric field gradients and quadrupole couplings", "method": {"name": "r²SCAN", "program": "our DFT code", "known_error": "In our tests on 74 crystals, 83 quadrupole couplings of various elements lay typically 10% from the measured ones, and within 25% four times in five, though small ones can be far off."}, "notes": ["The gradients are for atoms at rest. Vzz is the tensor's principal value of largest size. A coupling is the size of eQVzz/h, for the isotope's tabulated quadrupole moment Q (Stone, IAEA, INDC(NDS)-0833, 2021). A site's number counts its element's sites in the structure's order.", "In our tests on five metals of lanthanides with 4f in the core, each relaxed in both codes, our DFT code's and VASP's gradients at atoms other than the lanthanide and Pt differed by up to a quarter, and small ones and their asymmetries by more.", "Any hyperfine field from the 4f moments of Pr is left out.", "The remaining notes are on the crystal's structure and ground state.", "Pr is calculated as trivalent, with its 4f electrons held in the core, so their moment and levels are left out. Its PAW file is pslibrary's, regenerated with an added f projector that was set by agreement with VASP."], "caution": "Some of these results are doubtful; see the notes after them.", "structure": {"cell": {"a": 3.723, "b": 9.253, "c": 10.664}, "sites": [["Pr", "2a", 0, 0.0736, 0], ["Pr", "2a", 0, 0.4277, 0.2027], ["Ni", "2a", 0, 0.0689, 0.6941], ["Ni", "2a", 0, 0.0872, 0.3086], ["Ni", "2a", 0, 0.3148, 0.7763], ["Ni", "2a", 0, 0.4116, 0.514], ["Ni", "2a", 0, 0.6583, 0.4366], ["Ni", "2a", 0, 0.729, 0.8902], ["Ni", "2a", 0, 0.7487, 0.1146], ["P", "2a", 0, 0.179, 0.5045], ["P", "2a", 0, 0.4839, 0.9217], ["P", "2a", 0, 0.8298, 0.7039], ["P", "2a", 0, 0.8383, 0.299]], "relaxed_in": "r²SCAN", "starting_structure": "a measured one from the Crystallography Open Database"}, "values": {"sites": {"Pr1": {"Vzz_1e21_V_per_m2": null}, "Pr2": {"Vzz_1e21_V_per_m2": null}, "Ni1": {"Vzz_1e21_V_per_m2": 1.41, "asymmetry": 0.22, "Vzz_axis": "at 77° to its shortest bond (to P)", "isotope": "61Ni", "quadrupole_coupling_size_MHz": 5.52, "highest_NQR_line_MHz": 2.78}, "Ni2": {"Vzz_1e21_V_per_m2": -2.33, "asymmetry": 0.6, "Vzz_axis": "along a", "isotope": "61Ni", "quadrupole_coupling_size_MHz": 9.15, "highest_NQR_line_MHz": 4.84}, "Ni3": {"Vzz_1e21_V_per_m2": 0.99, "asymmetry": 0.87, "Vzz_axis": "towards a neighbouring P", "isotope": "61Ni", "quadrupole_coupling_size_MHz": 3.88, "highest_NQR_line_MHz": 2.17}, "Ni4": {"Vzz_1e21_V_per_m2": -2.28, "asymmetry": 0.68, "Vzz_axis": "along c", "isotope": "61Ni", "quadrupole_coupling_size_MHz": 8.94, "highest_NQR_line_MHz": 4.8}, "Ni5": {"Vzz_1e21_V_per_m2": -1.17, "asymmetry": 0.76, "Vzz_axis": "at 86° to its shortest bond (to P)", "isotope": "61Ni", "quadrupole_coupling_size_MHz": 4.6, "highest_NQR_line_MHz": 2.51}, "Ni6": {"Vzz_1e21_V_per_m2": 0.89, "asymmetry": 0.13, "Vzz_axis": "along b (towards a neighbouring P)", "isotope": "61Ni", "quadrupole_coupling_size_MHz": 3.48, "highest_NQR_line_MHz": 1.75}, "Ni7": {"Vzz_1e21_V_per_m2": 1.3, "asymmetry": 0.86, "Vzz_axis": "along a", "isotope": "61Ni", "quadrupole_coupling_size_MHz": 5.09, "highest_NQR_line_MHz": 2.84}, "P1": {"Vzz_1e21_V_per_m2": -2.09, "asymmetry": 0.14}, "P2": {"Vzz_1e21_V_per_m2": -0.44, "asymmetry": 0.69}, "P3": {"Vzz_1e21_V_per_m2": 1.86, "asymmetry": 0.57}, "P4": {"Vzz_1e21_V_per_m2": -2.44, "asymmetry": 0.27}}}, "ground_state": {"method": "r²SCAN", "program": "our DFT code", "energy_above_hull_meV_per_atom": 1, "magnetic_order_without_4f_moments": "none"}, "notes_on_the_results": {"notes": ["In 10²¹ V/m², Vzz comes out as +4.59 (asymmetry 0.84) at Pr1 and −6.65 (asymmetry 0.13) at Pr2. That isn't given as a value, since the 4f electrons are frozen as a round shell, which leaves out their own gradient.", "By Löwdin's projections, Ni1's d orbitals hold 8.90 electrons, and dxy + dx²−y² − (dxz + dyz)/2 − dz² is +0.04, with z along the axis of Vzz; Ni2's d orbitals hold 8.88 electrons, and dxy + dx²−y² − (dxz + dyz)/2 − dz² is −0.05, with z along the axis of Vzz; Ni4's d orbitals hold 8.90 electrons, and dxy + dx²−y² − (dxz + dyz)/2 − dz² is −0.19, with z along the axis of Vzz. These counts move charge from anions to cations, so they compare only between sites with like neighbours, and to about 0.03 electron. A positive imbalance makes Vzz more positive, but uneven p orbitals, which aren't counted, often outweigh it.", "The gradient at Ni1, Ni2, Ni3, Ni4, Ni5, Ni6 and Ni7 is less sure than the known error says. In our repeats of gradients over 0.3 × 10²¹ V/m² that passed our other checks, our DFT code's and VASP's sizes differed by over a quarter at 17 of 48 sites of Ni and 12 of 44 of Ir, against 4% of all others.", "At P1, P2, P3 and P4, a coarser mesh of k-points may change the gradient by up to a quarter, or by 0.04 × 10²¹ V/m² where it is small.", "Where the asymmetry is near 1, Vzz's sign and axis say little.", "The remaining notes are on the crystal's structure and ground state.", "The crystal's relaxation moved far from the starting structure."]}, "run_times": {"this_property": ["Our DFT code, r²SCAN single point with electric field gradients, 2 runs (26 atoms): 75 s (144 k-points) and 98 s (288 k-points) on 16 vCPUs (AMD EPYC).", "Our DFT code, r²SCAN single point (26 atoms, 240 k-points): 1.8 min on 16 vCPUs (AMD EPYC).", "Together these used 74 vCPU-minutes."]}}